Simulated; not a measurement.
{"formula": "BaBi4Ti4O15", "space_group": "I4/mmm", "property": "lattice thermal conductivity", "of": {"temperature_K": 300}, "method": {"name": "harmonic phonons by finite displacements in r²SCAN", "program": "Our DFT code for the forces and phonopy 4.13 for the interpolation, with our own scripts for the force constants and sums", "known_error": "In our tests of r²SCAN, 11 of 136 crystals with a measured structure had an imaginary mode, and in 7 crystals whose lowest mode was at 20i to 73i cm⁻¹, VASP's lay within 9 cm⁻¹ of it."}, "notes": ["Wavevectors q are in the reciprocal axes of the conventional cell.", "The vibrations are calculated without spin–orbit coupling, which can shift them with such heavy atoms.", "The remaining notes are on the crystal's structure and ground state.", "With spin–orbit coupling a gap in r²SCAN is usually too narrow, so it needn't be nearer the real one than the gap without."], "structure": {"cell": {"a": 3.866, "c": 40.35}, "sites": [["Ba", "2a", 0, 0, 0], ["Bi", "4e", 0, 0, 0.1038], ["Bi", "4e", 0, 0, 0.2192], ["Ti", "4e", 0, 0, 0.3477], ["Ti", "4e", 0, 0, 0.449], ["O", "2b", 0, 0, 0.5], ["O", "4d", 0, 0.5, 0.25], ["O", "4e", 0, 0, 0.3038], ["O", "4e", 0, 0, 0.4017], ["O", "8g", 0, 0.5, 0.0515], ["O", "8g", 0, 0.5, 0.1429]], "relaxed_in": "r²SCAN", "starting_structure": "a calculated one from the Alexandria database"}, "values": {"conductivity_W_per_m_K": null}, "ground_state": {"method": "r²SCAN", "program": "our DFT code", "energy_above_hull_meV_per_atom": 54, "magnetic_order": "none"}, "notes_on_the_results": {"notes": ["No conductivity was calculated, since the Boltzmann equation needs every phonon to be real.", "There are imaginary modes at 4 of the 4 wavevectors that were calculated. The lowest calculated mode is 157i cm⁻¹ at q = (1/2, 1/2, 0). It has 87% of its kinetic energy on O and 12% on Bi. O moves furthest. So the crystal would distort at 0 K, unless zero-point motion prevents it. Heat can make such a structure stable, which harmonic phonons can't show.", "The remaining notes are on the crystal's structure and ground state.", "Without spin–orbit coupling, a wide gap in r²SCAN of an oxide of Bi is typically within about 10% of the measured edge of absorption."]}, "run_times": {"this_property": ["Our DFT code, r²SCAN single point (24 atoms, 200 k-points): 22 s on 4 vCPUs (AMD EPYC).", "Our DFT code, r²SCAN single point, 69 runs: from 45 s (24 atoms, 200 k-points) to 4.4 min (48 atoms, 100 k-points) on 16 vCPUs, summing to 2.5 h.", "Our DFT code, r²SCAN DFPT permittivity and Born charges with their ground state (24 atoms, 49 k-points, further k-points of its own for the field's response): 23 s on 16 vCPUs (Intel Xeon).", "phonopy, phonon spectrum and thermal properties from given force constants (24 atoms): 7 s on 4 vCPUs (AMD EPYC).", "phonopy, phonon density of states from given force constants (24 atoms): 3 s on 4 vCPUs (AMD EPYC).", "Together these used 40 vCPU-hours."]}}